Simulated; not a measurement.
{"material": "amorphous SiO₂/largely crystalline HfO₂ with an oxide layer of La, at 10.9×10¹⁴ cations/cm²", "family": "thinner and thicker dipole layers between amorphous silica and largely crystalline hafnia", "design": {"dopant": "La", "codopant": null, "share": 50, "cations": 12}, "added_cations_1e14_per_cm2": {"La": 10.88}, "method": "Learned potentials made this structure. NEP89 quenched the two films, and PET-MAD relaxed them, and then, with every mass set to 25 u, melted the middle of the stack at 5000 K, held it at 3200 K for 4.5 ps, cooled it to 1400 K in 9 ps and then to 100 K, and relaxed it. r²SCAN at 500 eV (PAW, Γ point, dipole correction) then relaxed it for up to 12 steps, towards 0.12 eV/Å. Atoms tagged 0 stayed where the potentials put them, and those tagged 2 moved as one body. The undoped stacks' and crystalline oxides' values were calculated beforehand in the DFT code, with the same PAW files. A threshold shift is the vacuum step of a blank, which is the same stack with a layer of HfO₂, less this stack's. The blank's layer has as many cations as this one. What HSE06 adds to the blank is taken from a blank with eight. No cell was tested for whether bonds still join the silica to the hafnia.", "check_against_measurements": "At this dose the method failed its check. With La, Al and Y, mean shifts from the blank were 0.37 V off, where predicting no shift gives 0.29, though the three came out in the measured order. From the stack with no layer, which wasn't the check's zero, they were 0.20 V off. The measured values were interpolated or scaled from other doses, and the other elements and quantities are unchecked at this one. Measured with La alone, in other stacks: −55 mV for each 10¹⁴/cm² (Suarez-Segovia et al., IEEE Electron Device Letters), and −0.35 V from a cap of unknown dose (Sato et al., VLSI Symposium 2008).", "limits": "There is no silicon channel, gate metal or fixed charge, and the layer was put at the interface by hand. The potentials have no explicit long-range electrostatics. PET-MAD's energies favour large dipoles more than r²SCAN's do, so it probably exaggerates differences between layers. The slab's free faces can set its gap. The melt's height is fixed by an assumed volume for each oxide, which the added thickness mostly repeats.", "note": "This is one small glass. Its step scatters from glass to glass by 0.6 to 1.2 V, depending on the layer, so only the mean of many is a prediction. A state's shares are as the DFT code divides it among the atoms, and another division would give other shares.", "zero_of_the_shifts": "The blank only adds HfO₂ to HfO₂, which should shift nothing, yet its vacuum step lies 0.41 ± 0.05 V from that of the stack with no layer, for an unknown cause. So the zero of these shifts is unsure by about that much, and those from the blank were mostly more negative than the measured ones.", "threshold_shift_of_all_cells_V": {"mean": -0.911, "standard_error": 0.063, "cells": 128, "mean_from_the_stack_with_no_layer": -0.501}, "r2SCAN": {"vacuum_step_hafnia_less_silica_eV": -1.051, "slab_gap_eV": 4.212, "highest_filled_state_shares": {"O": 0.94, "Si": 0.04, "Hf": 0.0, "La": 0.02}, "lowest_empty_state_shares": {"O": 0.39, "Si": 0.02, "Hf": 0.04, "La": 0.55}, "threshold_shift_V": -0.888, "largest_force_left_eV_per_angstrom": 0.677, "dopants": {"La": {"effective_coordination_number": 5.57, "oxygen_bond_angstrom": 2.428, "share_of_its_oxygens_on_Si": 0.56, "share_of_its_oxygens_on_Hf": 0.42}}, "Si_O_Si_bridges": 38, "oxygens_on_one_Si": 20, "O_O_bonds": 0}, "structure_from_the_learned_potentials": {"cell_angstrom": [10.5, 10.5, 31.0], "elements": "O O Si O O O O Si O O O Si O O O Si O Si Si O O O O O O O Si O Si Si O O O Si O O Si O Si O Si O O O O Si O O Si O Si O O O O Si O O Si O O Si Si O O Si Si O Si Si O O O Hf O Hf O Hf Hf Hf Hf Hf O O O O O Hf O O O O O O O Hf O Hf O Hf O Hf O O Hf O Hf O Hf O O O Hf O O O O Hf O O O O O Hf O Hf Hf O O O Hf O Hf O O O O Hf O Hf O O O O O O La O La O O La O O La O O La La O O O O La O La La O O O La La La O", "tags": "011101100111100111110100110110010101000001100110000011000111101100001101111222121222221211121211222122211122121111222122121211211211111122222121111111111111111111111111111111", "positions_angstrom": [[8.967, 6.445, 8.215], [3.033, 7.164, 17.903], [1.646, 3.563, 11.875], [5.1, 6.782, 9.732], [9.405, 0.626, 8.101], [8.14, 2.963, 11.243], [0.624, 6.733, 13.084], [9.169, 3.607, 6.346], [5.308, 5.463, 5.388], [5.962, 1.216, 11.262], [7.15, 1.848, 13.469], [2.19, 6.567, 12.7], [3.251, 6.783, 13.896], [7.286, 8.563, 7.979], [1.901, 3.538, 7.628], [5.286, 3.383, 15.992], [1.835, 8.843, 16.389], [2.054, 4.353, 9.0], [8.855, 0.027, 9.503], [2.794, 9.586, 9.784], [4.008, 9.13, 7.468], [3.623, 4.748, 9.208], [6.119, 5.39, 7.82], [0.86, 5.498, 8.889], [7.265, 0.334, 9.212], [3.93, 0.993, 18.532], [3.455, 10.267, 8.464], [9.324, 5.067, 10.377], [2.502, 9.145, 11.325], [6.698, 5.622, 6.268], [3.082, 10.198, 5.306], [2.641, 7.503, 11.436], [2.336, 0.606, 7.64], [1.584, 7.478, 17.217], [7.866, 4.524, 5.921], [9.302, 3.79, 16.835], [9.377, 0.523, 6.475], [7.292, 7.122, 5.913], [1.704, 3.716, 6.026], [3.676, 7.601, 5.173], [1.979, 0.696, 6.045], [2.197, 2.302, 12.668], [5.92, 7.276, 12.228], [3.804, 6.419, 7.352], [4.608, 0.813, 8.986], [7.118, 5.878, 15.968], [9.16, 0.219, 11.037], [8.884, 2.026, 6.022], [8.414, 7.812, 8.89], [9.402, 3.874, 7.932], [4.685, 5.792, 8.543], [0.396, 0.261, 5.897], [1.686, 3.412, 10.264], [0.869, 6.235, 16.45], [2.661, 4.949, 5.463], [9.754, 5.168, 8.836], [0.123, 4.007, 5.664], [0.042, 3.699, 12.322], [6.816, 2.431, 12.008], [5.572, 9.252, 10.433], [7.606, 7.509, 10.29], [7.172, 8.71, 6.345], [9.06, 4.205, 11.716], [5.772, 6.711, 15.576], [8.358, 9.813, 5.976], [4.127, 9.036, 5.852], [3.829, 6.07, 5.77], [2.122, 2.226, 5.469], [5.994, 7.707, 10.712], [5.849, 0.278, 9.949], [5.762, 9.239, 5.679], [9.477, 8.916, 9.329], [9.013, 1.961, 19.951], [9.334, 1.998, 17.626], [5.258, 2.322, 21.068], [3.811, 9.432, 24.293], [0.31, 5.551, 25.773], [2.058, 1.596, 25.396], [5.694, 0.584, 21.746], [7.307, 4.188, 24.303], [5.416, 5.935, 21.635], [2.06, 6.848, 25.401], [9.049, 5.598, 23.821], [7.311, 7.996, 25.827], [9.047, 0.348, 23.81], [0.309, 7.994, 25.823], [3.831, 10.096, 21.943], [0.309, 4.185, 24.298], [5.727, 7.445, 19.949], [0.248, 9.622, 22.145], [7.443, 1.722, 21.957], [5.562, 8.318, 24.012], [6.567, 2.438, 18.755], [2.058, 5.597, 23.817], [7.323, 9.671, 22.178], [0.128, 8.468, 20.332], [7.307, 2.743, 25.825], [7.309, 9.434, 24.293], [9.056, 3.072, 24.009], [9.009, 5.761, 21.7], [9.058, 8.318, 24.009], [0.308, 9.433, 24.294], [7.304, 0.301, 25.767], [9.07, 4.452, 20.109], [7.351, 8.431, 20.552], [7.881, 0.541, 17.271], [9.055, 1.598, 25.395], [5.557, 3.072, 24.011], [1.902, 0.421, 21.709], [5.56, 5.6, 23.819], [6.08, 10.142, 19.942], [7.257, 6.982, 21.966], [0.376, 3.05, 20.452], [5.11, 9.322, 17.404], [3.81, 0.298, 25.766], [2.061, 3.069, 24.006], [0.309, 2.741, 25.818], [9.041, 0.577, 21.646], [5.556, 0.349, 23.807], [3.81, 7.993, 25.823], [7.348, 4.471, 22.149], [2.059, 8.318, 24.009], [1.735, 4.606, 19.975], [5.561, 6.847, 25.406], [3.578, 6.922, 21.189], [5.922, 0.693, 17.898], [5.557, 1.594, 25.396], [5.659, 3.538, 12.137], [3.827, 4.556, 22.165], [0.301, 0.301, 25.766], [7.23, 3.15, 20.485], [1.705, 9.777, 19.995], [2.103, 5.629, 21.667], [7.31, 6.013, 17.586], [5.649, 1.802, 16.156], [0.185, 1.654, 21.942], [7.306, 5.551, 25.783], [9.058, 6.849, 25.405], [3.806, 2.741, 25.825], [3.809, 4.185, 24.3], [2.056, 0.346, 23.813], [8.896, 7.153, 20.043], [3.809, 5.551, 25.775], [0.247, 4.408, 22.165], [2.806, 0.519, 15.06], [4.538, 3.996, 17.297], [9.566, 5.739, 18.091], [5.735, 4.774, 20.047], [5.238, 5.381, 13.362], [8.48, 5.068, 12.921], [4.352, 3.517, 14.687], [1.932, 0.628, 17.156], [10.356, 1.148, 16.124], [0.652, 2.254, 18.541], [3.912, 8.984, 19.5], [2.255, 2.091, 20.782], [0.438, 6.908, 21.55], [4.446, 1.38, 13.532], [5.07, 6.129, 18.063], [6.63, 4.328, 15.599], [0.544, 7.745, 18.482], [8.525, 6.347, 15.378], [9.02, 9.682, 20.135], [4.164, 8.682, 15.183], [0.953, 9.434, 11.721], [10.192, 5.112, 14.594], [7.767, 0.193, 14.899], [2.411, 4.959, 12.29], [9.498, 9.662, 13.794], [3.266, 9.952, 12.503], [9.472, 8.386, 12.019], [3.848, 3.158, 19.513], [0.981, 0.411, 13.582], [5.683, 10.012, 14.356]]}, "structure_after_r2SCAN": {"cell_angstrom": [10.5, 10.5, 31.0], "elements": "O O Si O O O O Si O O O Si O O O Si O Si Si O O O O O O O Si O Si Si O O O Si O O Si O Si O Si O O O O Si O O Si O Si O O O O Si O O Si O O Si Si O O Si Si O Si Si O O O Hf O Hf O Hf Hf Hf Hf Hf O O O O O Hf O O O O O O O Hf O Hf O Hf O Hf O O Hf O Hf O Hf O O O Hf O O O O Hf O O O O O Hf O Hf Hf O O O Hf O Hf O O O O Hf O Hf O O O O O O La O La O O La O O La O O La La O O O O La O La La O O O La La La O", "tags": "011101100111100111110100110110010101000001100110000011000111101100001101111222121222221211121211222122211122121111222122121211211211111122222121111111111111111111111111111111", "positions_angstrom": [[8.967, 6.445, 8.215], [2.346, 7.188, 18.115], [1.436, 3.542, 11.804], [5.037, 6.772, 9.762], [9.405, 0.626, 8.101], [7.865, 3.09, 11.21], [0.404, 6.525, 13.139], [9.169, 3.607, 6.346], [5.308, 5.463, 5.388], [5.831, 1.22, 11.341], [7.3, 1.822, 13.48], [1.945, 6.474, 12.664], [2.976, 6.827, 13.847], [7.286, 8.563, 7.979], [1.901, 3.538, 7.628], [4.615, 3.676, 15.895], [1.379, 8.903, 16.455], [2.042, 4.354, 8.994], [8.958, 0.122, 9.566], [2.714, 9.533, 9.747], [4.008, 9.13, 7.468], [3.619, 4.73, 9.2], [6.119, 5.39, 7.82], [0.86, 5.498, 8.889], [7.331, 0.355, 9.435], [3.126, 1.242, 18.304], [3.455, 10.267, 8.464], [9.303, 5.083, 10.368], [2.215, 8.971, 11.22], [6.698, 5.622, 6.268], [3.082, 10.198, 5.306], [2.459, 7.336, 11.358], [2.336, 0.606, 7.64], [1.001, 7.569, 17.279], [7.866, 4.524, 5.921], [8.675, 3.982, 16.757], [9.377, 0.523, 6.475], [7.292, 7.122, 5.913], [1.704, 3.716, 6.026], [3.676, 7.601, 5.173], [1.979, 0.696, 6.045], [1.978, 2.228, 12.488], [6.012, 7.341, 12.229], [3.804, 6.419, 7.352], [4.608, 0.813, 8.986], [6.651, 6.088, 15.842], [9.55, 0.691, 10.892], [8.884, 2.026, 6.022], [8.414, 7.812, 8.89], [9.402, 3.874, 7.932], [4.685, 5.792, 8.543], [0.396, 0.261, 5.897], [1.557, 3.409, 10.204], [0.327, 6.315, 16.486], [2.661, 4.949, 5.463], [9.754, 5.168, 8.836], [0.123, 4.007, 5.664], [-0.159, 3.613, 12.296], [6.69, 2.413, 12.121], [5.546, 9.252, 10.412], [7.545, 7.411, 10.228], [7.172, 8.71, 6.345], [8.915, 4.216, 11.675], [5.381, 6.997, 15.395], [8.358, 9.813, 5.976], [4.127, 9.036, 5.852], [3.829, 6.07, 5.77], [2.122, 2.226, 5.469], [5.971, 7.715, 10.687], [5.835, 0.298, 10.006], [5.762, 9.239, 5.679], [9.366, 8.964, 9.47], [8.213, 2.21, 19.835], [8.571, 2.18, 17.569], [4.414, 2.601, 20.909], [2.966, 9.742, 24.173], [-0.536, 5.861, 25.653], [1.213, 1.906, 25.276], [4.849, 0.874, 21.61], [6.462, 4.498, 24.183], [4.579, 6.201, 21.497], [1.214, 7.158, 25.281], [8.204, 5.908, 23.701], [6.466, 8.306, 25.707], [8.202, 0.657, 23.69], [-0.536, 8.304, 25.703], [3.0, 10.381, 21.837], [-0.536, 4.495, 24.178], [4.912, 7.696, 19.858], [-0.591, 9.898, 22.03], [6.603, 2.004, 21.814], [4.717, 8.628, 23.892], [5.772, 2.626, 18.632], [1.213, 5.907, 23.697], [6.485, 9.963, 22.062], [-0.687, 8.746, 20.235], [6.461, 3.053, 25.705], [6.463, 9.744, 24.173], [8.21, 3.382, 23.889], [8.171, 6.032, 21.591], [8.213, 8.628, 23.889], [-0.537, 9.743, 24.174], [6.458, 0.611, 25.647], [8.244, 4.694, 20.032], [6.53, 8.703, 20.452], [7.119, 0.694, 17.209], [8.21, 1.907, 25.275], [4.712, 3.381, 23.891], [1.083, 0.7, 21.586], [4.715, 5.91, 23.699], [5.243, 10.407, 19.834], [6.431, 7.273, 21.869], [-0.422, 3.285, 20.354], [4.397, 9.442, 17.34], [2.965, 0.608, 25.646], [1.215, 3.378, 23.886], [-0.536, 3.051, 25.698], [8.206, 0.857, 21.521], [4.711, 0.658, 23.687], [2.964, 8.302, 25.703], [6.486, 4.76, 22.023], [1.214, 8.628, 23.889], [0.848, 4.895, 19.839], [4.715, 7.157, 25.286], [2.745, 7.227, 21.152], [5.143, 0.885, 17.725], [4.712, 1.904, 25.276], [5.494, 3.448, 12.406], [2.992, 4.837, 22.036], [-0.544, 0.61, 25.646], [6.377, 3.419, 20.344], [0.883, 10.049, 19.899], [1.28, 5.908, 21.545], [6.817, 6.278, 17.45], [4.904, 2.082, 16.043], [-0.641, 1.916, 21.842], [6.461, 5.861, 25.663], [8.213, 7.158, 25.285], [2.961, 3.05, 25.705], [2.964, 4.494, 24.18], [1.211, 0.655, 23.693], [8.092, 7.419, 19.949], [2.964, 5.86, 25.655], [-0.577, 4.682, 22.06], [2.183, 0.591, 14.866], [3.86, 4.349, 17.156], [8.986, 5.917, 18.127], [4.914, 5.048, 19.884], [4.909, 5.503, 13.243], [8.388, 5.215, 12.806], [3.746, 3.803, 14.546], [1.187, 0.757, 16.871], [9.524, 1.252, 16.088], [-0.114, 2.453, 18.452], [3.084, 9.23, 19.397], [1.457, 2.386, 20.7], [-0.383, 7.183, 21.445], [4.007, 1.551, 13.544], [4.532, 6.493, 17.857], [6.027, 4.558, 15.53], [-0.159, 7.955, 18.414], [8.073, 6.419, 15.184], [8.2, 9.948, 20.02], [3.557, 8.911, 14.996], [0.6, 9.012, 11.531], [9.757, 4.944, 14.778], [7.456, 0.051, 14.899], [2.24, 4.896, 12.243], [9.107, 9.446, 13.613], [2.828, 9.848, 12.447], [9.114, 7.753, 12.264], [3.013, 3.426, 19.303], [0.414, 0.394, 12.877], [5.231, 10.242, 14.423]]}, "run_times": ["melt and quench of 2 cells with the learned potential PET-MAD, 64 runs (174 atoms): 2,395 to 6,739 s each on 4 vCPUs (AMD EPYC, Intel Xeon).", "r²SCAN relaxation, 128 runs (174 atoms): 139 to 1,175 s each on 16 vCPUs (AMD EPYC, Intel Xeon).", "HSE06 single point, 4 runs (174 atoms): 492 to 1,382 s each on 16 vCPUs (AMD EPYC, Intel Xeon)."]}